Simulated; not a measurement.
{"formula": "C12H14N10O", "space_group": "P-1", "property": "spin–orbit splittings at the band edges", "method": {"name": "r²SCAN with spin–orbit coupling", "program": "dft", "known_error": "In our tests on 11 semiconductors with no atom heavier than tellurium, r²SCAN's split-off energies were typically 5% under the measured ones (in Carrier and Wei, arXiv:cond-mat/0403409), while its gaps are usually too narrow, and its spin splittings have had only one test against measurement (Sakano et al., arXiv:1205.3005)."}, "notes": ["The bands, and so the gap, were made self-consistent with spin–orbit coupling, with no atom moved.", "The crystal has an inversion, which with time reversal keeps every level twofold, so no band's spins are split.", "Coordinates of k are in the reciprocal axes of the conventional cell.", "The remaining notes are on the crystal's structure and ground state.", "In a crystal of molecules, the gap in r²SCAN+rVV10 was typically 35 to 45% narrower than by G₀W₀ in our tests."], "values": {"r²SCAN_gap_without_the_coupling_eV": 3.3, "r²SCAN_gap_with_the_coupling_eV": 3.3, "valence_top_at": "zone-boundary point k = (0, 0.5, 0)", "conduction_bottom_at": "near k = (0.17, −0.5, 0.33)", "valence_spin_splitting_meV": 0, "valence_spin_splitting_coefficient_α_eV_Å": 0, "conduction_spin_splitting_meV": 0, "conduction_spin_splitting_coefficient_α_eV_Å": 0}, "structure": {"cell": {"a": 8.061, "b": 9.581, "c": 10.02, "alpha": 109.6, "beta": 95.26, "gamma": 107.19}, "sites": [["C", "2i", 0.0157, 0.3399, 0.25], ["C", "2i", 0.1463, 0.3658, 0.0647], ["C", "2i", 0.1781, 0.1879, 0.159], ["C", "2i", 0.2345, 0.143, 0.6534], ["C", "2i", 0.2545, 0.0653, 0.1603], ["C", "2i", 0.2765, 0.9683, 0.0287], ["C", "2i", 0.295, 0.1362, 0.4354], ["C", "2i", 0.2989, 0.038, 0.2861], ["C", "2i", 0.3377, 0.8454, 0.0196], ["C", "2i", 0.362, 0.9144, 0.2753], ["C", "2i", 0.3882, 0.3687, 0.6276], ["C", "2i", 0.3813, 0.8181, 0.1434], ["H", "2i", 0.0802, 0.9548, 0.6955], ["H", "2i", 0.0988, 0.6672, 0.5783], ["H", "2i", 0.0951, 0.6723, 0.3277], ["H", "2i", 0.1179, 0.8395, 0.4412], ["H", "2i", 0.1259, 0.53, 0.6495], ["H", "2i", 0.1135, 0.5009, 0.9501], ["H", "2i", 0.1788, 0.1332, 0.8441], ["H", "2i", 0.2436, 0.3872, 0.8879], ["H", "2i", 0.2442, 0.9893, 0.9319], ["H", "2i", 0.3522, 0.7724, 0.9153], ["H", "2i", 0.3992, 0.8961, 0.3732], ["H", "2i", 0.432, 0.7241, 0.1383], ["H", "2i", 0.4924, 0.5821, 0.792], ["H", "2i", 0.4785, 0.4129, 0.3778], ["O", "2i", 0.068, 0.7249, 0.4193], ["N", "2i", 0.0512, 0.4182, 0.161], ["N", "2i", 0.0774, 0.2239, 0.2535], ["N", "2i", 0.0912, 0.6254, 0.6598], ["N", "2i", 0.1605, 0.0701, 0.7362], ["N", "2i", 0.1797, 0.4313, 0.9671], ["N", "2i", 0.2143, 0.251, 0.0598], ["N", "2i", 0.2175, 0.0555, 0.5118], ["N", "2i", 0.3241, 0.2988, 0.7165], ["N", "2i", 0.3802, 0.2915, 0.4853], ["N", "2i", 0.4655, 0.526, 0.6834]], "relaxed_in": "r²SCAN+rVV10", "starting_structure": "a measured one from the Crystallography Open Database"}, "ground_state": {"method": "r²SCAN+rVV10", "program": "dft", "energy_above_hull_meV_per_atom": 96, "magnetic_order": "none"}, "notes_on_the_results": {"notes": ["Without the coupling, neither edge is a threefold level that lies clear of the other bands, so no split-off energy is given."]}, "run_times": {"this_property": ["r²SCAN single point, 2 runs (74 atoms): 21 s (18 k-points) and 43 s (60 k-points) on 16 vCPUs (Intel Xeon).", "r²SCAN single point with band energies, 2 runs (74 atoms, 18 k-points): 17 s (bands at 69 k-points) and 26 s (bands at 22 k-points) on 16 vCPUs.", "r²SCAN+SOC single point with band energies (74 atoms, 18 k-points, with a search for the band edges over many further k-points): 42 s on 16 vCPUs (Intel Xeon).", "Together these used 40 vCPU-minutes."]}}